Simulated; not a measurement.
{"formula": "Rh2Bi3", "space_group": "R-3c", "property": "relaxed structure and formation energy", "method": {"name": "r²SCAN", "program": "dft", "known_error": "On compounds other than oxides and halides in our tests, it missed measured formation enthalpies by 0.06 eV per atom and volumes by 1.6% on average. Its competing phases and elements may have used any of our builds. Put on one zero, their energies agreed within 0.13 meV per atom in nine of ten, but about one magnetic run in fifty ended in another state."}, "notes": ["The hull is built from a list of measured and predicted phases of these elements, in the same method. Most of those were relaxed by a learned potential and then loosely by DFT, which in a few left the potential's cell as it was.", "In our tests the cohesive energies of 22 transition metals missed by 0.4 eV per atom on average, and a compound carries its elements' errors in proportion.", "Without spin–orbit coupling, which lowers free atoms of Tl, Pb, Bi and Po, the cohesive energy is too high.", "The states at the Fermi level are averaged over about 0.1 eV.", "The formation energy is relative to fcc Rh and rhombohedral Bi.", "Our list of phases has no other structure of this formula, so none was compared."], "structure": {"cell": {"a": 6.969, "c": 17.209}, "sites": [["Rh", "12c", 0, 0, 0.1652], ["Bi", "18e", 0.3377, 0, 0.25]], "relaxed_in": "r²SCAN", "before_relaxation": {"source": "a calculated one from the Alexandria database", "space_group": "C2/c", "cell": {"a": 12.197, "b": 6.512, "c": 7.487, "beta": 124.97}, "sites": [["Rh", "8f", 0.0646, 0.2247, 0.4919], ["Bi", "4e", 0, 0.5912, 0.25], ["Bi", "8f", 0.1886, 0.0659, 0.3032]]}}, "values": {"formation_energy_eV_per_atom": -0.143, "energy_above_hull_meV_per_atom": 66, "cohesive_energy_eV_per_atom": 3.69, "band_gap_eV": 0.0, "states_at_fermi_level_per_eV_per_atom": 0.65, "unenhanced_sommerfeld_coefficient_mJ_per_K2_per_mol_of_atoms": 1.53, "density_g_per_cm3": 11.46, "volume_Å3_per_atom": 24.13, "magnetic_order": "none", "formation_energy_with_spin_orbit_eV_per_atom": -0.079, "band_gap_with_spin_orbit_eV": 0.0, "states_at_fermi_level_with_spin_orbit_per_eV_per_atom": 0.62, "dimensions_of_bonding": 3, "is_polar": false, "nearest_neighbours_Å": {"Rh–Bi": 2.7}, "neighbours": {"Rh": "6 Bi (3 at 2.70 and 3 at 2.77 Å) and 1 Rh at 2.92 Å", "Bi": "4 Rh (2 at 2.70 and 2 at 2.77 Å)"}, "shortest_distances_of_other_pairs_Å": {"Bi–Bi": 3.68}, "lowest_mixture_of_other_formulas": [{"formula": "RhBi2", "space_group": "P2_1/c", "share_of_atoms": 0.6, "formation_energy_eV_per_atom": -0.22, "structure_is_from": "the Materials Project"}, {"formula": "RhBi", "space_group": "P6_3/mmc", "share_of_atoms": 0.4, "formation_energy_eV_per_atom": -0.192, "structure_is_from": "the Materials Project"}], "energy_above_that_mixture_meV_per_atom": 66}, "notes_on_the_results": {"notes": ["DFT reaches this structure both by itself and after a learned potential has taken the relaxation's first steps. No distortion of lower symmetry was looked for, except any that an order of spins or orbitals brings, so the crystal may be unstable against one.", "The values with spin–orbit coupling rest on a further run, with no atom moved. All the others leave it out. In our tests on four compounds of Pb, formation energies lay 0.12 eV per atom below measured enthalpies on average without the coupling, and 0.03 below with it. The coupling's change in the states at the Fermi level is only rough, above all near a band's edge, since its tetrahedra aren't corrected for the bands' curvature.", "The crystal's relaxation began in space group C2/c with 10 atoms in the primitive cell, and ended within 0.03 Å of the higher symmetry of space group R-3c.", "The relaxed crystal is itself among the listed phases, one from Alexandria.", "No lower state came from starting with parallel or opposed spins."]}, "run_times": {"relaxation_and_ground_state": ["The learned potential PET-MAD, first guess at the structure, which DFT may not use (10 atoms): 9 s on 4 vCPUs (AMD EPYC).", "r²SCAN single point, 4 runs (10 atoms): from 6 s (5×5×5 k-mesh, light settings) to 9 s (48 k-points, spin-polarised) on 4 vCPUs (AMD EPYC), summing to 29 s.", "r²SCAN single point, 8 runs (spin-polarised, light settings): from 10 s (10 atoms, 5×5×5 k-mesh) to 37 s (20 atoms, 64 k-points) on 16 vCPUs (Intel Xeon), summing to 3.2 min.", "r²SCAN relaxation, 5 runs (10 atoms): from 8 s (4×4×4 k-mesh, 2 steps) to 40 s (7×7×7 k-mesh, 4 steps) on 16 vCPUs (Intel Xeon), summing to 2.0 min.", "r²SCAN single point with band energies (10 atoms, 192 k-points, bands at 290 k-points): 18 s on 16 vCPUs (Intel Xeon).", "r²SCAN single point with density of states (10 atoms, 75 k-points, 600-point k-mesh for the density of states): 11 s on 16 vCPUs (Intel Xeon).", "r²SCAN+SOC single point with density of states (10 atoms, 75 k-points, 600-point k-mesh for the density of states): 25 s on 16 vCPUs (AMD EPYC).", "Together these used 99 vCPU-minutes."]}}